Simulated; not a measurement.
{"formula": "Na3Li4Sn2", "space_group": "P-3m1", "property": "orbital make-up of the electronic states", "method": {"name": "r²SCAN, with Löwdin's projections of the states", "program": "our DFT code", "known_error": "In our tests on 61 crystals, our DFT code and VASP agreed within 0.05 eV on a centre and 1 point on a share nine times in ten, but another choice of orbitals often changes a share by 10 to 60% of itself, and typically moves a centre by 0.1 eV, or by 0.3 for an early metal's d and 0.7 for a metal's p."}, "notes": ["Our DFT code projects the states on free atoms' orbitals, made orthogonal by Löwdin's method, and our own script averages over energy, so counts and shares are approximate.", "A shell's centre is the mean energy of the middle 80% of its filled states, over all its element's atoms, and its marks are the means around their 10% and 90% points. Its count includes its share of the bonds, so a formally empty shell has one too.", "Energies are from the Fermi level, and states are counted down to −17 eV. A shell may have gaps between its marks, so its centre is a mean and needn't be a level. Weight in a distant band can pull a mark far out, and the centre too.", "Densities of states are of both spins, and are converged to about 5%, except beside narrow peaks and in dips. Those at the Fermi level are averaged over about 0.1 eV, so beside a steep edge they take in its tail.", "The rest of the states lies in shells that aren't named, such as most elements' outer s, or in no orbital, as between the atoms. Most metals' empty p shells aren't projected on, so their neighbours' counts and shares take in part of that weight.", "These states are calculated without spin–orbit coupling, which would split Sn 5p."], "structure": {"cell": {"a": 4.901, "c": 9.482}, "sites": [["Na", "1a", 0, 0, 0], ["Na", "2d", "1/3", "2/3", 0.4187], ["Li", "2c", 0, 0, 0.2914], ["Li", "2d", "1/3", "2/3", 0.1044], ["Sn", "2d", "1/3", "2/3", 0.7769]], "relaxed_in": "r²SCAN", "starting_structure": "a calculated one from the Alexandria database"}, "values": {"filled_shells": {"Sn 5s": {"electrons_per_atom": 1.6, "centre_eV": -6.66, "lower_mark_eV": -7.0, "upper_mark_eV": -4.7}, "Sn 5p": {"electrons_per_atom": 4.0, "centre_eV": -1.15, "lower_mark_eV": -2.3, "upper_mark_eV": -0.3}}, "states_at_the_fermi_level_per_eV_per_atom": 0.27, "mean_states_per_eV_per_atom_in_ranges_from_the_fermi_level": {"−1.5 to 0 eV": 0.49, "−0.3 to 0 eV": 0.39, "0 to 0.3 eV": 0.2, "0 to 1.5 eV": 0.16}, "shares_at_the_fermi_level_percent": {"Sn 5p": 88, "Sn 5s": 1, "the rest": 11}, "states_at_the_fermi_level_per_eV_per_atom_of_its_element": {"Sn 5s": 0.013, "Sn 5p": 1.08}}, "ground_state": {"method": "r²SCAN", "program": "our DFT code", "energy_above_hull_meV_per_atom": 18, "magnetic_order": "none"}, "notes_on_the_results": {"notes": ["Within 1.5 eV of the Fermi level the density of states, per eV and atom and averaged over about 0.1 eV, is highest (0.69) at −0.50 eV. It stays above half of that from −1.68 to −0.08 eV, which reaches beyond those 1.5 eV. Within 1.5 eV of the Fermi level it is lowest (0.088) at +0.80 eV."]}, "run_times": {"this_property": ["Our DFT code, r²SCAN single point with density of states (9 atoms, 324 k-points, 1,792-point k-mesh for the density of states): 8 s on 16 vCPUs (AMD EPYC)."]}}